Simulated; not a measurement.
{"formula": "KTlTeO3", "space_group": "P-3", "property": "electric field gradients and quadrupole couplings", "method": {"name": "r²SCAN", "program": "dft", "known_error": "In our tests on 74 crystals, 83 quadrupole couplings of various elements lay typically 10% from the measured ones, and within 25% four times in five, though small ones can be far off."}, "notes": ["The gradients are for atoms at rest. Vzz is the tensor's principal value of largest size. A coupling is the size of eQVzz/h, for the isotope's tabulated quadrupole moment Q (Stone, IAEA, INDC(NDS)-0833, 2021). A site's number counts its element's sites in the structure's order.", "Spin–orbit coupling is left out, which can move the gradients at and beside Tl and Te. In our tests it moved some heavy elements' by next to nothing, and Bi's in Bi₂Se₃ by over half.", "We haven't compared a gradient at Tl with measurement, so the known error doesn't cover it.", "The remaining notes are on the crystal's structure and ground state.", "The gap in r²SCAN is typically 20 to 30% too narrow, by our tests."], "values": {"sites": {"K1": {"Vzz_1e21_V_per_m2": -1.09, "asymmetry": 0.0, "Vzz_axis": "along c", "isotope": "39K", "quadrupole_coupling_size_MHz": 1.59, "highest_NQR_line_MHz": 0.797}, "K2": {"Vzz_1e21_V_per_m2": -1.89, "asymmetry": 0.0, "Vzz_axis": "along c", "isotope": "39K", "quadrupole_coupling_size_MHz": 2.75, "highest_NQR_line_MHz": 1.38}, "Tl": {"Vzz_1e21_V_per_m2": 1.09, "asymmetry": 0.0}, "Te": {"Vzz_1e21_V_per_m2": -38.0, "asymmetry": 0.0}, "O": {"Vzz_1e21_V_per_m2": 10.2, "asymmetry": 0.13, "isotope": "17O", "quadrupole_coupling_size_MHz": 6.31, "highest_NQR_line_MHz": 1.89}}}, "structure": {"cell": {"a": 6.31, "c": 7.227}, "sites": [["K", "1a", 0, 0, 0], ["K", "1b", 0, 0, 0.5], ["Tl", "2d", "1/3", "2/3", 0.1295], ["Te", "2d", "1/3", "2/3", 0.6425], ["O", "6g", 0.1156, 0.3739, 0.7588]], "relaxed_in": "r²SCAN", "starting_structure": "a calculated one, made by putting other elements into a structure from the Materials Project or the Crystallography Open Database and relaxing it with the learned potential PET-OMat"}, "ground_state": {"method": "r²SCAN", "program": "dft", "energy_above_hull_meV_per_atom": 26, "magnetic_order": "none"}, "run_times": {"this_property": ["r²SCAN single point with electric field gradients (12 atoms, 144 k-points): 16 s on 4 vCPUs (Intel Xeon)."]}}